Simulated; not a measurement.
{"material": "amorphous SiO₂/largely crystalline HfO₂ with an oxide layer of 75% Pa and 25% Eu", "family": "dipole layers between amorphous silica and largely crystalline hafnia", "design": {"dopant": "Pa", "codopant": "Eu", "share": 25}, "added_cations_1e14_per_cm2": {"Eu": 1.81, "Pa": 5.44}, "method": "Learned potentials made this structure. NEP89 quenched the two films, and PET-MAD relaxed them, and then, with every mass set to 25 u, melted the middle of the stack at 5000 K, held it at 3200 K for 4.5 ps, cooled it to 1400 K in 9 ps and then to 100 K, and relaxed it. r²SCAN in VASP at 420 eV (PAW, Γ point, dipole correction) then relaxed it for up to 12 steps, towards 0.12 eV/Å. Atoms tagged 0 stayed where the potentials put them, and those tagged 2 moved as one body. A threshold shift is the vacuum step of a blank, which is the same stack with a layer of HfO₂, less this stack's. The learned potential is poor for open 4f shells, so it melted Y in place of Eu, and only the DFT relaxation tells the two apart. There Eu is trivalent, with its 4f electrons held in the core, so their levels are left out of the gap. Our DFT code has no PAW file of Eu, Gd or Yb with 4f in the core, so VASP calculated these cells. The undoped ones are our DFT code's.", "check_against_measurements": "This method missed its check: for six elements, differences between mean shifts were 0.32 V off, where 0.25 was allowed and predicting no change gives 0.44. That supports a large change's direction, and not its size. The other quantities are unchecked. No measured shift was compared for Eu. No measured shift was compared for Pa.", "limits": "There is no silicon channel, gate metal or fixed charge, and the layer was put at the interface by hand. The potentials have no explicit long-range electrostatics. PET-MAD's energies favour large dipoles more than r²SCAN's do, so it probably exaggerates differences between layers. The slab's free faces can set its gap. The melt's height is fixed by an assumed volume for each oxide, which the added thickness mostly repeats.", "note": "This is one small glass. Its step scatters from glass to glass by 0.6 to 1.2 V, depending on the layer, so only the mean of many is a prediction. A state's shares are of its weight inside VASP's PAW spheres, and another division would give other shares.", "zero_of_the_shifts": "The blank only adds HfO₂ to HfO₂, which should shift nothing, yet its vacuum step lies 0.26 ± 0.05 V from that of the stack with no layer, for an unknown cause. So the zero of these shifts is unsure by about that much, and those from the blank were mostly more negative than the measured ones.", "threshold_shift_of_all_cells_V": {"mean": -0.34, "standard_error": 0.055, "cells": 128, "mean_from_the_stack_with_no_layer": -0.075}, "r2SCAN": {"vacuum_step_hafnia_less_silica_eV": -0.508, "slab_gap_eV": 2.553, "highest_filled_state_shares": {"Si": 0.0, "O": 0.95, "Hf": 0.05, "Pa": 0.0, "Eu": 0.0}, "lowest_empty_state_shares": {"Si": 0.0, "O": 0.02, "Hf": 0.0, "Pa": 0.97, "Eu": 0.01}, "threshold_shift_V": -1.287, "largest_force_left_eV_per_angstrom": 0.12, "dopants": {"Eu": {"effective_coordination_number": 4.45, "oxygen_bond_angstrom": 2.247, "share_of_its_oxygens_on_Si": 0.22, "share_of_its_oxygens_on_Hf": 0.11}, "Pa": {"effective_coordination_number": 5.41, "oxygen_bond_angstrom": 2.18, "share_of_its_oxygens_on_Si": 0.16, "share_of_its_oxygens_on_Hf": 0.52}}, "Si_O_Si_bridges": 44, "oxygens_on_one_Si": 8, "O_O_bonds": 0}, "structure_from_the_learned_potentials": {"cell_angstrom": [10.5, 10.5, 30.0], "elements": "Si O O Si O O Si O O O O O O O O O O O Si Si O Si O O O O Si Si O O Si O O Si Si O Si O Si Si O O O O Si Si O O O O O O O Si Si O O O Si Si Si O O Si O O O Si O O O Si O O O O Hf O O O O Hf O O O O Hf O O O O O O Hf O Hf O O Hf O O O O Hf Hf Hf Hf Hf O Hf Hf Hf Hf O Hf Hf Hf O Hf O O O O Hf O Hf O O O O O O O O O O Hf O O Hf O Hf O O Pa O O O O Pa O O O O O Eu O O O Pa O Pa O Pa Eu O O Pa O O", "tags": "00100110100011011001000010011011101100100111100001101101110010010111010111121121111211222212122221221222112121112122112211122111221212221122211211111111111111111111111111", "positions_angstrom": [[9.808, 4.388, 6.108], [6.827, 3.411, 7.902], [8.423, 3.463, 14.439], [0.954, 9.727, 6.555], [6.502, 7.398, 5.559], [4.814, 6.704, 10.043], [2.961, 4.478, 9.222], [2.878, 5.903, 8.464], [8.687, 7.548, 9.87], [0.759, 0.532, 5.569], [5.803, 4.938, 6.111], [9.678, 7.114, 7.563], [5.002, 5.595, 12.454], [5.002, 0.852, 16.553], [9.866, 4.404, 7.722], [3.054, 8.365, 9.301], [9.263, 1.606, 12.014], [4.779, 7.23, 7.396], [6.358, 0.833, 6.543], [2.173, 3.679, 15.907], [8.28, 4.0, 5.713], [10.03, 7.358, 6.0], [0.396, 3.266, 5.615], [7.738, 0.859, 7.442], [6.325, 4.55, 10.297], [0.888, 8.255, 5.874], [6.811, 3.658, 6.305], [10.039, 7.044, 10.651], [2.636, 9.896, 11.384], [4.859, 0.7, 7.259], [0.028, 4.256, 9.172], [5.301, 7.679, 14.503], [5.945, 3.14, 12.44], [3.263, 0.778, 7.694], [5.841, 3.439, 9.186], [3.126, 4.829, 10.816], [3.914, 7.117, 8.739], [10.159, 9.804, 7.577], [5.365, 1.866, 11.56], [6.037, 6.415, 6.754], [4.265, 3.652, 8.72], [2.62, 6.491, 18.795], [5.859, 2.05, 10.018], [1.567, 3.74, 9.003], [3.967, 6.114, 11.317], [0.844, 1.93, 6.42], [7.196, 6.24, 7.913], [6.655, 10.052, 5.562], [10.175, 5.834, 5.433], [1.117, 1.456, 10.799], [0.032, 5.658, 9.989], [2.39, 1.992, 6.983], [9.592, 6.914, 12.19], [2.624, 0.922, 10.786], [7.415, 8.677, 5.956], [3.176, 3.137, 17.143], [9.74, 3.173, 10.037], [3.194, 0.892, 9.282], [9.21, 0.554, 8.089], [8.287, 7.394, 8.331], [9.999, 1.687, 10.642], [6.299, 2.237, 5.698], [8.869, 8.301, 5.312], [2.324, 8.444, 10.764], [10.222, 1.77, 7.62], [7.522, 5.409, 12.583], [6.04, 0.532, 12.137], [6.287, 4.646, 11.922], [7.6, 8.695, 7.599], [9.257, 0.577, 9.686], [2.43, 9.941, 7.223], [8.131, 6.912, 12.907], [4.475, 4.779, 18.979], [7.963, 0.205, 18.83], [6.143, 5.336, 20.976], [6.11, 8.892, 24.677], [1.328, 6.973, 17.171], [0.393, 0.263, 18.639], [2.612, 8.895, 24.679], [7.951, 7.867, 18.818], [9.66, 7.744, 20.683], [9.508, 9.162, 19.185], [3.965, 9.893, 18.608], [4.357, 6.49, 22.674], [1.506, 8.715, 16.164], [3.135, 4.276, 14.786], [4.355, 2.492, 24.251], [9.608, 6.454, 24.636], [0.859, 9.214, 22.865], [2.608, 3.64, 24.688], [6.602, 5.747, 16.361], [6.106, 1.199, 24.621], [0.661, 8.039, 18.749], [2.609, 10.329, 23.145], [0.851, 1.244, 22.666], [6.111, 10.33, 23.148], [4.354, 1.239, 22.665], [7.89, 5.246, 18.903], [9.61, 10.334, 23.151], [9.61, 8.897, 24.683], [9.305, 5.33, 21.139], [4.36, 9.212, 22.86], [7.859, 1.243, 22.669], [4.36, 7.746, 24.255], [0.959, 1.111, 20.432], [6.274, 3.836, 18.806], [0.856, 2.492, 24.256], [2.433, 4.402, 18.781], [6.103, 3.641, 24.678], [1.124, 6.859, 20.466], [7.807, 6.649, 20.491], [9.416, 3.995, 19.711], [7.861, 7.746, 24.256], [5.596, 7.814, 20.27], [6.107, 5.08, 23.154], [2.607, 5.081, 23.161], [4.315, 6.262, 20.489], [9.91, 3.242, 17.906], [0.859, 7.748, 24.26], [9.607, 1.201, 24.626], [2.249, 2.379, 19.456], [5.362, 2.03, 18.98], [3.416, 7.064, 16.325], [9.609, 5.084, 23.162], [7.862, 6.492, 22.673], [3.698, 1.427, 18.144], [9.551, 10.408, 20.937], [6.117, 10.475, 21.021], [7.859, 3.966, 22.868], [7.863, 9.215, 22.863], [2.944, 7.88, 20.834], [2.609, 6.453, 24.632], [7.035, 10.414, 14.68], [2.605, 1.199, 24.616], [0.858, 3.967, 22.873], [6.112, 6.45, 24.626], [4.328, 9.399, 20.5], [3.045, 7.367, 11.804], [4.354, 3.963, 22.863], [7.857, 2.494, 24.255], [9.606, 3.643, 24.688], [7.794, 1.101, 20.612], [7.546, 2.98, 20.094], [0.855, 6.495, 22.678], [5.688, 9.259, 13.302], [0.87, 2.762, 15.614], [8.265, 7.216, 14.476], [9.939, 2.384, 20.678], [8.877, 1.435, 16.139], [9.024, 3.758, 16.23], [0.592, 5.155, 19.354], [7.144, 8.061, 12.303], [2.58, 5.196, 21.0], [2.514, 0.523, 16.673], [1.626, 4.93, 16.875], [8.593, 1.267, 13.872], [0.76, 8.116, 10.593], [9.853, 6.35, 16.69], [2.588, 0.001, 21.016], [3.823, 9.172, 16.286], [10.432, 0.156, 14.437], [7.93, 7.348, 16.622], [3.97, 9.925, 14.344], [7.001, 0.45, 16.884], [4.714, 5.708, 15.19], [6.158, 8.928, 16.835], [3.732, 1.772, 11.629], [0.39, 0.274, 16.33], [9.108, 9.27, 16.929], [7.065, 3.068, 17.136]]}, "structure_after_r2SCAN": {"cell_angstrom": [10.5, 10.5, 30.0], "elements": "Si O O Si O O Si O O O O O O O O O O O Si Si O Si O O O O Si Si O O Si O O Si Si O Si O Si Si O O O O Si Si O O O O O O O Si Si O O O Si Si Si O O Si O O O Si O O O Si O O O O Hf O O O O Hf O O O O Hf O O O O O O Hf O Hf O O Hf O O O O Hf Hf Hf Hf Hf O Hf Hf Hf Hf O Hf Hf Hf O Hf O O O O Hf O Hf O O O O O O O O O O Hf O O Hf O Hf O O Pa O O O O Pa O O O O O Eu O O O Pa O Pa O Pa Eu O O Pa O O", "tags": "00100110100011011001000010011011101100100111100001101101110010010111010111121121111211222212122221221222112121112122112211122111221212221122211211111111111111111111111111", "positions_angstrom": [[9.808, 4.388, 6.108], [6.827, 3.411, 7.902], [8.502, 2.702, 14.687], [0.954, 9.727, 6.555], [6.502, 7.398, 5.559], [4.838, 6.664, 10.024], [2.938, 4.467, 9.21], [2.878, 5.903, 8.464], [8.678, 7.56, 9.877], [0.759, 0.532, 5.569], [5.803, 4.938, 6.111], [9.678, 7.114, 7.563], [4.982, 5.445, 12.447], [4.738, -0.036, 16.759], [9.866, 4.404, 7.722], [3.024, 8.327, 9.341], [9.254, 1.396, 12.116], [4.779, 7.23, 7.396], [6.358, 0.833, 6.543], [2.067, 2.822, 16.112], [8.28, 4.0, 5.713], [10.03, 7.358, 6.0], [0.396, 3.266, 5.615], [7.738, 0.859, 7.442], [6.324, 4.442, 10.322], [0.888, 8.255, 5.874], [6.811, 3.658, 6.305], [9.962, 6.979, 10.726], [2.57, 9.862, 11.388], [4.859, 0.7, 7.259], [-0.03, 4.201, 9.204], [4.949, 7.304, 14.73], [5.882, 2.97, 12.45], [3.263, 0.778, 7.694], [5.829, 3.356, 9.193], [3.095, 4.839, 10.802], [3.914, 7.117, 8.739], [10.159, 9.804, 7.577], [5.298, 1.692, 11.568], [6.037, 6.415, 6.754], [4.265, 3.652, 8.72], [2.435, 5.462, 18.995], [5.817, 1.953, 10.023], [1.531, 3.739, 9.018], [4.008, 6.071, 11.305], [0.844, 1.93, 6.42], [7.196, 6.24, 7.913], [6.655, 10.052, 5.562], [10.175, 5.834, 5.433], [1.055, 1.407, 10.786], [-0.082, 5.594, 10.037], [2.39, 1.992, 6.983], [9.443, 6.836, 12.244], [2.56, 0.886, 10.779], [7.415, 8.677, 5.956], [2.921, 2.179, 17.391], [9.695, 3.107, 10.087], [3.155, 0.859, 9.28], [9.21, 0.554, 8.089], [8.287, 7.394, 8.331], [9.927, 1.616, 10.722], [6.299, 2.237, 5.698], [8.869, 8.301, 5.312], [2.306, 8.388, 10.814], [10.222, 1.77, 7.62], [7.502, 5.165, 12.655], [5.794, 0.291, 12.17], [6.262, 4.463, 11.943], [7.6, 8.695, 7.599], [9.21, 0.554, 9.685], [2.43, 9.941, 7.223], [8.041, 6.677, 13.061], [4.241, 3.692, 19.251], [7.803, -0.728, 18.99], [5.946, 4.29, 21.131], [5.883, 7.846, 24.874], [1.2, 6.064, 17.396], [0.223, -0.767, 18.911], [2.384, 7.849, 24.876], [7.774, 6.88, 19.012], [9.44, 6.729, 20.91], [9.326, 8.172, 19.427], [3.825, 8.946, 18.805], [4.129, 5.444, 22.871], [1.403, 7.824, 16.401], [3.077, 3.468, 15.06], [4.127, 1.446, 24.448], [9.381, 5.408, 24.832], [0.631, 8.168, 23.062], [2.381, 2.594, 24.885], [6.444, 5.101, 16.386], [5.878, 0.153, 24.818], [0.462, 7.007, 18.992], [2.381, 9.283, 23.342], [0.623, 0.198, 22.862], [5.883, 9.284, 23.345], [4.127, 0.193, 22.862], [7.727, 4.229, 19.126], [9.382, 9.288, 23.348], [9.383, 7.851, 24.88], [9.09, 4.298, 21.354], [4.132, 8.166, 23.056], [7.631, 0.197, 22.866], [4.133, 6.7, 24.452], [0.772, 0.109, 20.664], [6.104, 2.898, 19.126], [0.628, 1.446, 24.452], [2.184, 3.409, 19.026], [5.876, 2.595, 24.875], [0.91, 5.842, 20.709], [7.628, 5.634, 20.692], [9.217, 2.956, 19.952], [7.634, 6.7, 24.453], [5.361, 6.78, 20.464], [5.879, 4.034, 23.351], [2.38, 4.035, 23.358], [4.088, 5.236, 20.703], [9.916, 2.243, 18.185], [0.632, 6.702, 24.457], [9.379, 0.155, 24.823], [2.091, 1.377, 19.728], [5.314, 1.013, 19.011], [3.314, 6.256, 16.566], [9.381, 4.038, 23.359], [7.634, 5.446, 22.87], [3.492, 0.482, 18.395], [9.31, 9.378, 21.158], [5.892, 9.445, 21.213], [7.632, 2.92, 23.065], [7.635, 8.169, 23.06], [2.733, 6.848, 21.029], [2.381, 5.407, 24.828], [6.723, 9.996, 14.753], [2.377, 0.153, 24.813], [0.63, 2.921, 23.07], [5.884, 5.404, 24.823], [4.114, 8.372, 20.7], [3.149, 7.363, 11.836], [4.126, 2.917, 23.06], [7.629, 1.448, 24.452], [9.378, 2.597, 24.884], [7.578, 0.054, 20.816], [7.352, 1.952, 20.345], [0.627, 5.449, 22.874], [5.38, 8.995, 13.428], [0.742, 1.949, 15.736], [8.213, 6.797, 14.644], [9.735, 1.348, 20.898], [8.785, 0.564, 16.338], [9.178, 2.928, 16.478], [0.376, 4.163, 19.615], [6.966, 7.817, 12.584], [2.359, 4.182, 21.209], [2.306, -0.403, 16.981], [1.416, 4.027, 17.069], [8.635, 0.528, 13.959], [0.756, 7.973, 10.733], [9.665, 5.397, 16.844], [2.375, -1.036, 21.218], [3.77, 8.357, 16.443], [10.318, -0.774, 14.634], [7.794, 6.617, 16.782], [3.771, 9.493, 14.526], [6.786, -0.078, 17.139], [4.594, 5.089, 15.175], [6.147, 8.305, 16.96], [3.656, 1.754, 11.606], [0.232, -0.742, 16.573], [9.137, 8.279, 17.207], [7.019, 2.197, 17.396]]}, "run_times": ["melt and quench of 2 cells with the learned potential PET-MAD, 64 runs (170 atoms): 2,748 to 5,863 s each on 4 vCPUs (AMD EPYC, Intel Xeon).", "r²SCAN relaxation in VASP, 128 runs (170 atoms): 1,240 to 6,112 s each on 16 vCPUs (AMD EPYC, Intel Xeon).", "HSE06 single point in VASP, 4 runs (170 atoms): 1,778 to 3,280 s each on 16 vCPUs (AMD EPYC)."]}